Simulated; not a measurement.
{"formula": "TiAl3", "space_group": "I4/mmm", "property": "lattice thermal conductivity", "of": {"temperature_K": 600}, "method": {"name": "the phonons' Boltzmann equation with three-phonon, four-phonon and isotope scattering but none by electrons, and wave-like tunnelling between branches, on forces from r²SCAN", "program": "The DFT code, phono3py 4.13 and FourPhonon 1.3, with our own scripts for the force constants", "known_error": "In our test on six metals, against the lattice's part in published calculations that have the electrons' scattering, three came within 15% and three were about 2 to 4 times too high, and four carbides and nitrides that we checked for their high values were 4 to 9 times too high."}, "notes": ["The conductivity is a mean over directions, for the perfect lattice as it is at 0 K, whether or not that survives to this temperature.", "The force constants were fitted to the forces in 68 randomly displaced supercells, without the long-range forces of Born charges, which need a gap.", "In r²SCAN the crystal has no gap, or one of under 0.1 eV. Heat that electrons carry, which is most of a good metal's, is left out, and so is their scattering of phonons. In our test, InAs, InSb and black phosphorus, whose calculated gaps are under 0.1 eV, came within 13% of their measured conductivities. Cu, TiC and θ-TaN came within 15% of the lattice's part in published calculations that have that scattering, but W was 4 times as high. Al was about 2 to 3.5 times as high as published even without it.", "The strongest bonds set the cubic forces' share, which says little of a loosely held atom.", "The carriers' medians are weighted by the heat that each mode carries, and that of the free path needn't be the product of the other two. These medians follow whichever modes still carry the heat, so more scattering can raise them.", "The carriers' speed along a direction is only its part that way, and the figures that name no direction are of the mean.", "Branches are counted from the lowest at each wavevector.", "The phonons' mesh has 486 wavevectors, and a listed mode's share of the heat is that of all its equivalent wavevectors together. The modes nearest Γ also stand for the longer waves that the mesh misses, so their shares, and those of the lowest frequencies, depend on the mesh. The four-phonon rates are sampled at random, so the lifetime and share of a mode that is scattered mostly that way can be far off.", "Tunnelling between branches is in the conductivity, and is left out of the shares of the heat and of the medians. Tunnelling isn't calculated again for any figure in grains, with one isotope or without four-phonon scattering.", "The grains' walls are taken to scatter every phonon.", "This cell is nearly made up of copies of a smaller one, whose branches it folds together, so tunnelling's share isn't settled. In our test, on structures that a learned potential relaxed and with its forces, practically pure MgO, Si and AlN in cells of 16 to 64 atoms got 11 to 25% less conductivity than in their own cells, and up to 22% of it counted as tunnelling, against under 1%.", "The heat capacity and the diffusivity too are the vibrations' alone.", "The supercells' electrons are smeared by 0.2 eV, which weakens any anomaly that comes from the Fermi surface.", "Wavevectors q are in the reciprocal axes of the conventional cell."], "structure": {"cell": {"a": 3.853, "c": 33.607}, "sites": [["Ti", "4e", 0, 0, 0.0583], ["Ti", "4e", 0, 0, 0.3136], ["Al", "4c", 0, 0.5, 0], ["Al", "4d", 0, 0.5, 0.25], ["Al", "4e", 0, 0, 0.1873], ["Al", "4e", 0, 0, 0.4377], ["Al", "8g", 0, 0.5, 0.1236]], "relaxed_in": "r²SCAN", "starting_structure": "a calculated one from the Materials Cloud three-dimensional crystals database, as copied in the data set Massive Atomic Diversity"}, "values": {"conductivity_W_per_m_K": 13, "conductivity_by_axis_W_per_m_K": {"a": 16, "b": 16, "c": 6.5}, "isotopically_pure_conductivity_W_per_m_K": 13, "conductivity_in_100_nm_grains_W_per_m_K": 11, "lattice_thermal_diffusivity_mm2_per_s": 4.9, "isochoric_heat_capacity_MJ_per_m3_K": 2.56, "heat_carriers": {"median_free_path_nm": 13, "median_speed_km_per_s": 3.6, "median_lifetime_ps": 4.0, "percent_of_heat_capacity_that_carries_half_the_heat": 5.9}, "heat_carriers_along_the_best_direction": {"median_speed_km_per_s": 2.6, "median_lifetime_ps": 4.0, "percent_of_heat_capacity_that_carries_half_the_heat": 4.1}, "heat_carriers_along_the_worst_direction": {"median_speed_km_per_s": 3.2, "median_lifetime_ps": 3.8, "percent_of_heat_capacity_that_carries_half_the_heat": 0.81}, "frequency_below_which_heat_is_carried_cm-1": {"50%": 196, "90%": 293}, "percent_of_heat_by_frequency_cm-1": {"0 to 50": 3, "50 to 100": 16, "100 to 150": 16, "150 to 200": 17, "200 to 250": 25, "250 to 300": 15, "300 to 350": 7, "over 350": 1}, "percent_of_heat_by_branch": {"1": 9, "2": 7, "3": 11, "4": 4, "5": 8, "6": 5, "7 to 48": 57}, "modes_that_carry_the_most_heat": [{"branch": 3, "at": "q = (1/9, 0, 1/3)", "equivalent_wavevectors": 8, "frequency_cm-1": 80, "speed_km_per_s": 7.7, "lifetime_ps": 8.3, "percent_of_heat": 2.5}, {"branch": 3, "at": "q = (1/9, 0, 0)", "equivalent_wavevectors": 4, "frequency_cm-1": 75, "speed_km_per_s": 7.6, "lifetime_ps": 15, "percent_of_heat": 2.4}, {"branch": 3, "at": "q = (0, 0, 1/3)", "equivalent_wavevectors": 2, "frequency_cm-1": 27, "speed_km_per_s": 8.1, "lifetime_ps": 80, "percent_of_heat": 1.6}, {"branch": 1, "at": "q = (1/9, 0, 1/3)", "equivalent_wavevectors": 8, "frequency_cm-1": 53, "speed_km_per_s": 5.0, "lifetime_ps": 9.6, "percent_of_heat": 1.2}, {"branch": 5, "at": "q = (1/9, 0, 2/3)", "equivalent_wavevectors": 8, "frequency_cm-1": 94, "speed_km_per_s": 7.7, "lifetime_ps": 4.8, "percent_of_heat": 1.1}, {"branch": 2, "at": "q = (1/9, 0, 1/3)", "equivalent_wavevectors": 8, "frequency_cm-1": 61, "speed_km_per_s": 5.9, "lifetime_ps": 6.1, "percent_of_heat": 1.1}, {"branch": 5, "at": "q = (1/9, 1/9, 1/3)", "equivalent_wavevectors": 8, "frequency_cm-1": 121, "speed_km_per_s": 8.2, "lifetime_ps": 4.4, "percent_of_heat": 1.1}, {"branch": 1, "at": "q = (1/9, 0, 2/3)", "equivalent_wavevectors": 8, "frequency_cm-1": 58, "speed_km_per_s": 4.7, "lifetime_ps": 12, "percent_of_heat": 1.0}], "heat_capacity_weighted_anharmonic_linewidth_percent_of_frequency": 0.94, "cubic_forces_at_classical_thermal_displacements_percent_of_harmonic": 18, "four_phonon_percent_of_heat_carrying_phonons_scattering": 25, "tunnelling_percent_of_conductivity": null}, "ground_state": {"method": "r²SCAN", "program": "dft", "energy_above_hull_meV_per_atom": 0, "magnetic_order": "none"}, "notes_on_the_results": {"notes": ["The conductivity would be 47% higher without four-phonon scattering, and 3% lower in the relaxation-time approximation.", "Our own correction for the longest sound waves, which phono3py's mesh samples poorly, gives 3% of the conductivity.", "A separate calculation of its harmonic spectrum, by frozen waves, found no imaginary mode at its own wavevectors."]}, "run_times": {"this_property": ["Drawing of randomly displaced supercells: 2 s on 4 vCPUs (Intel Xeon).", "r²SCAN single point, 72 runs: from 15 s (48 atoms, 30 k-points) to 1.7 min (80 atoms, 32 k-points) on 16 vCPUs, summing to 52 min.", "phono3py and FourPhonon, phonon Boltzmann transport with three-phonon scattering and randomly sampled four-phonon processes, after a fit of force constants to given forces (16 atoms, 486 three-phonon q-points): 6.7 min on 16 vCPUs (AMD EPYC).", "Together these used 16 vCPU-hours."]}}